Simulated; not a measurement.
{"formula": "LaRuIn", "space_group": "Pnma", "property": "optical response and colour of a metal", "method": {"name": "r²SCAN", "program": "dft", "known_error": "In our tests on 21 metals, its reflectance near 633 nm missed the measured one by 4 percentage points in the median, but by 19 to 28 in copper, TiN and AuAl₂, and in an earlier test by 38 in VN."}, "notes": ["The spectrum is that of independent particles, without local fields or spin–orbit coupling. The free electrons' damping isn't calculated, but taken as 0.1 eV. The transitions between bands are smeared by 0.1 eV, and their lifetimes, which would smooth peaks and dips, are left out.", "A reflectance is a flat surface's at normal incidence, and the colour is that of its mirror reflection in daylight. They and ε are means over polarisations. The film is free-standing and has that mean ε, and the sunlight is AM1.5G. The sphere is far smaller than the wavelength, and a value for a range is a mean over photon energy.", "r²SCAN misplaces the f levels of La, so the transitions from or to them are unreliable.", "The lowest plasmon is taken as the first energy at which ε₁ rises through zero with an ε₂ under 2, or under 5 if that zero is sharp. The strongest peak of energy loss can lie far higher. Over 8 eV ε₁ often grazes zero, so the plasmon can be many eV wide, and another zero could have counted. Its energy hasn't been tested against measurement."], "values": {"unscreened_plasma_energy_of_free_electrons_eV": 2.92, "least_unscreened_plasma_energy_over_polarisations_eV": 2.41, "polarisation_of_plasmon_and_onset": "along b", "lowest_plasmon_eV": 12.87, "interband_onset_eV": null, "reflectance_percent": {"450 nm": 58, "550 nm": 56, "633 nm": 55, "650 nm": 55}, "permittivity_at_633_nm": {"ε1": 1.5, "ε2": 23}, "interband_ε2": {"0.5 eV": 54, "0.75 eV": 43, "1 eV": 47, "1.25 eV": 41, "1.5 eV": 32, "2 eV": 22, "3 eV": 16, "5 eV": 6.6}, "colour_CIELAB": {"L*": 80, "a*": 0, "b*": -1, "C*": 1}, "sunlight_absorbed_by_an_opaque_piece_percent": 41, "daylight_through_a_10_nm_film_percent": 19, "width_of_hyperbolic_range_eV": 0.0, "absorption_of_a_small_sphere_in_water_um2_per_um3": {"400 to 700 nm": 13, "700 to 1350 nm": 4.2}, "mean_interband_ε2_from_800_to_2500_nm": 43}, "structure": {"cell": {"a": 7.457, "b": 4.067, "c": 9.067}, "sites": [["La", "4c", 0.0177, 0.25, 0.187], ["Ru", "4c", 0.267, 0.25, 0.8472], ["In", "4c", 0.1476, 0.25, 0.5507]], "relaxed_in": "r²SCAN", "starting_structure": "a calculated one from the Alexandria database"}, "ground_state": {"method": "r²SCAN", "program": "dft", "energy_above_hull_meV_per_atom": 70, "magnetic_order": "none"}, "notes_on_the_results": {"notes": ["The free electrons' plasma energy is 2.92 eV (3.1 along a, 3.2 along b and 2.4 along c). The plasmon is given for light polarised along b, where the crystal conducts best. That polarisation's ε₁ first rises through zero at 0.57 eV, but with an ε₂ of 60 that is too damped to count as a plasmon. The lowest zero that is sharp, or has little loss, is the plasmon at 12.87 eV.", "For light polarised along b, the ε₂ of the transitions between bands is already over 1 at 0.3 eV, the lowest energy that is looked at, so no onset is given. A clear window, in which it stays under 1 just above the plasmon, is looked for only where the plasmon lies under 5 eV.", "At 633 nm, by axis, ε is 0.11 + 25i along a, −4.5 + 24i along b and 8.9 + 19i along c. Depending on the polarisation, it reflects 57% along a, 60% along b and 48% along c, a contrast of 12 points.", "The absorption of a small sphere of it in water has no strong, clear peak between 0.5 and 5 eV, but rises to 81 μm² per μm³ by 5 eV. The sphere's plasmon needs ε₁ near −3.5 and a small ε₂.", "From 1.16 eV to 2.68 eV, ε₁ is negative for one polarisation and positive for another, and that is the widest of several such stretches. But to count as hyperbolic it has to be larger in size than ε₂ in both, and no such range is 0.05 eV wide. Within that stretch it comes nearest at 1.71 eV, where ε is −1.8 + 27i along a, −9.2 + 28i along b and 6.2 + 18i along c."]}, "run_times": {"this_property": ["r²SCAN single point with independent-particle optics (12 atoms, 216 k-points, 108-point k-mesh for the optics, 230 bands, k·p interpolation between the k-points): 9.2 min on 4 vCPUs (Intel Xeon)."]}}